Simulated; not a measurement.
{"formula": "Fe2AlSi", "space_group": "Fm-3m", "property": "Bader charges", "method": {"name": "r²SCAN, with Bader's analysis of the density", "program": "our DFT code", "known_error": "In our tests on over 100 crystals, our DFT code's and VASP's mean charges of an element differed by 0.01 e in the median, and by about 0.3 e at most, in perchlorates, where our DFT code's match a calculation with all the electrons."}, "notes": ["A Bader charge is not an oxidation state: in a salt it's usually smaller, and in an alloy it also counts how the atoms share the space.", "Our own script averages the atoms' charges, and gives any maximum of the density on a bond between two like atoms of a non-metal or metalloid to those atoms.", "Electrons between the atoms, as in an electride, count as an atom's unless the density has a maximum there.", "The remaining notes are on the crystal's structure and ground state.", "r²SCAN puts the magnetic metals Cr, Fe and Co too low in energy beside many of their compounds, so one that has been made can seem unstable, most of all where that element is among its competing phases."], "caution": "The crystal's structure or ground state is in some doubt; see the notes after the results.", "values": {"mean_charges_e": {"Fe": -1.1, "Al": 2.22, "Si": -0.02}, "mean_basin_volumes_Å3": {"Fe": 13.5, "Al": 4.0, "Si": 11.8}}, "structure": {"cell": {"a": 5.55}, "sites": [["Fe", "8c", 0.25, 0.25, 0.25], ["Al", "4a", 0, 0, 0], ["Si", "4b", 0.5, 0.5, 0.5]], "relaxed_in": "r²SCAN", "starting_structure": "a calculated one from the Alexandria database"}, "ground_state": {"method": "r²SCAN", "program": "our DFT code", "energy_above_hull_meV_per_atom": 33, "magnetic_order": "ferromagnetic", "kind_of_order_is_decided_in_this_method": false}, "notes_on_the_results": {"notes": ["The remaining notes are on the crystal's structure and ground state.", "The magnetic order is undecided, since the lowest states are too close to rank with confidence. DFT often gives a metal weak moments that the real one lacks, so this one's may not be real."]}, "run_times": {"this_property": ["Our DFT code, r²SCAN single point with Bader charges (4 atoms, 17×17×17 k-mesh, spin-polarised): 34 s on 4 vCPUs (AMD EPYC)."]}}